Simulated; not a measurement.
{"formula": "Y3O3Te", "space_group": "R-3", "property": "orbital make-up of the electronic states", "method": {"name": "r²SCAN, with Löwdin's projections of the states", "program": "our DFT code", "known_error": "In our tests on 61 crystals, our DFT code and VASP agreed within 0.05 eV on a centre and 1 point on a share nine times in ten, but another choice of orbitals often changes a share by 10 to 60% of itself, and typically moves a centre by 0.1 eV, or by 0.3 for an early metal's d and 0.7 for a metal's p."}, "notes": ["Our DFT code projects the states on free atoms' orbitals, made orthogonal by Löwdin's method, and our own script averages over energy, so counts and shares are approximate.", "A shell's centre is the mean energy of the middle 80% of its filled states, over all its element's atoms, and its marks are the means around their 10% and 90% points. Its count includes its share of the bonds, so a formally empty shell has one too.", "What a shell has below the lowest energy that is counted, as in the 2s bands of N, O and F, is left out, so its count can be short.", "Energies are from the valence-band top, and states are counted down to −12 eV, or −17 for Te 5s. A shell may have gaps between its marks, so its centre is a mean and needn't be a level. Weight in a distant band can pull a mark far out, and the centre too.", "The shares of the highest filled and the lowest empty state are means over any states that are degenerate with them. Those within 0.3 eV can differ, since a flatter band nearby can outweigh that state.", "The rest of the states lies in shells that aren't named, such as most elements' outer s, or in no orbital, as between the atoms. Most metals' empty p shells aren't projected on, so their neighbours' counts and shares take in part of that weight.", "The d shell of Y is wide enough to take in part of the neighbours' states, so its weight in the filled states can be too high.", "These states are calculated without spin–orbit coupling, which would split Te 5p."], "caution": "The crystal's structure or ground state is in some doubt; see the notes after the results.", "structure": {"cell": {"a": 6.654, "c": 21.506}, "sites": [["Y", "18f", 0.0006, 0.3277, 0.1011], ["O", "18f", 0.0009, 0.3354, 0.8735], ["Te", "6c", 0, 0, 0.3333]], "relaxed_in": "r²SCAN", "starting_structure": "a calculated one from the Alexandria database"}, "values": {"filled_shells": {"Y 4d": {"electrons_per_atom": 1.4, "centre_eV": -4.95, "lower_mark_eV": -6.6, "upper_mark_eV": -0.6}, "O 2p": {"electrons_per_atom": 4.9, "centre_eV": -5.61, "lower_mark_eV": -6.5, "upper_mark_eV": -4.3}, "Te 5s": {"electrons_per_atom": 1.6, "centre_eV": -12.12, "lower_mark_eV": -12.4, "upper_mark_eV": -11.2}, "Te 5p": {"electrons_per_atom": 4.7, "centre_eV": -3.51, "lower_mark_eV": -5.4, "upper_mark_eV": -2.2}}, "shares_within_0.3_eV_of_the_valence_band_top_percent": {"Y 4d": 59, "O 2p": 6, "Te 5p": 3, "the rest": 32}, "shares_within_0.3_eV_of_the_conduction_band_bottom_percent": {"Y 4d": 73, "O 2p": 5, "Te 5s": 1, "the rest": 22}, "shares_of_the_highest_filled_state_percent": {"Y 4d": 58, "O 2p": 7, "Te 5p": 3, "the rest": 32}, "shares_of_the_lowest_empty_state_percent": {"Y 4d": 75, "O 2p": 2, "Te 5s": 1, "the rest": 22}}, "ground_state": {"method": "r²SCAN", "program": "our DFT code", "energy_above_hull_meV_per_atom": 107, "magnetic_order": "none"}, "notes_on_the_results": {"notes": ["The remaining notes are on the crystal's structure and ground state.", "In r²SCAN, a gap as narrow as this crystal's is often half the real one, or less."]}, "run_times": {"this_property": ["Our DFT code, r²SCAN single point with density of states (14 atoms, 6×6×6 k-mesh, 10×10×10 k-mesh for the density of states): 18 s on 16 vCPUs (AMD EPYC)."]}}